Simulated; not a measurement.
{"formula": "U3Pt4Ga2", "space_group": "C2/m", "property": "plasma frequency and Fermi velocity", "method": {"name": "r²SCAN", "program": "The DFT code and BoltzTraP2 26.3.1", "known_error": "In our tests on 28 metals, its plasma frequencies missed the measured ones by 13% in the median and were mostly too high, most of all in the magnets Fe and FeSn, at 1.7 and 2.6 times the measured."}, "notes": ["BoltzTraP2 interpolated the bands from 1264 irreducible k-points. The sums over the Fermi surface are at 300 K, without spin–orbit coupling. The plasma frequency is Drude's, unscreened. All electrons are taken to have one mean free path λ, which isn't calculated. Correlations that make electrons heavier are left out.", "In reality an actinide's 5f bands are much changed by spin–orbit coupling and by correlation, which are left out, so these figures are only a rough guide wherever those bands reach the Fermi level.", "These are the figures of the magnetic order that is given, and can change much with that order.", "The remaining notes are on the crystal's structure and ground state.", "A partly filled 5f shell has several states in r²SCAN, and a calculation can end in one that is up to 0.1 eV per atom above the lowest, with another gap and another ranking of the magnetic orders. In our tests, r²SCAN's volumes for metals with moments on uranium ran from 4% too small to 7% too large.", "DFT can miss strong correlation in the 5f bands of uranium, so the real states at the Fermi level may be quite different.", "r²SCAN can give a metal moments that are too large, or that the real one lacks, and can choose the wrong order."], "caution": "The crystal's structure or ground state is in some doubt; see the notes after the results.", "structure": {"cell": {"a": 10.459, "b": 4.479, "c": 8.562, "beta": 119.26}, "sites": [["U", "2a", 0, 0, 0], ["U", "4i", 0.353, 0, 0.3201], ["Pt", "4i", 0.0718, 0, 0.3936], ["Pt", "4i", 0.2848, 0, 0.9289], ["Ga", "4i", 0.3516, 0, 0.6821]], "relaxed_in": "r²SCAN", "starting_structure": "a calculated one from the Alexandria database"}, "values": {"plasma_frequency_eV": 2.07, "rms_fermi_velocity_1e5_m_per_s": 2.21, "resistivity_times_mean_free_path_1e-16_ohm_m2": 29.2, "lowest_plasma_frequency_eV": 1.39, "highest_plasma_frequency_eV": 2.92, "resistivity_times_mean_free_path_along_best_axis_1e-16_ohm_m2": 16.5, "resistivity_times_mean_free_path_along_worst_axis_1e-16_ohm_m2": 56.6}, "ground_state": {"method": "r²SCAN", "program": "dft", "energy_above_hull_meV_per_atom": 0, "magnetic_order": "antiferromagnetic"}, "notes_on_the_results": {"notes": ["The plasma frequency is 2.92 eV at 5° from [101], 1.55 along b and 1.39 at 8° from [10−1], with a root mean square of 2.07. On their own k-mesh, these sums have 0.65 states per eV and atom at the Fermi level.", "The resistivity times λ is 16.5 × 10⁻¹⁶ Ω m² at 7° from [101], 41.0 along b and 56.6 at 6° from [10−1], with a harmonic mean of 29.2.", "The remaining notes are on the crystal's structure and ground state.", "The ground state's moments on uranium are the spins alone, without the orbital moments that spin–orbit coupling brings. The real moments on uranium, and their order, may be quite different, and in many such metals they vanish.", "Against the structure on which the magnetic orders were first compared, the lowest one's relaxation strains the crystal by up to 1.8% and shifts atoms by up to 0.11 Å."]}, "run_times": {"this_property": ["r²SCAN single point with band energies, 11 runs (18 atoms, 270 k-points, spin-polarised): from 92 s (bands at 316 k-points) to 6.7 min (bands at 320 k-points) on 16 vCPUs, summing to 40 min.", "BoltzTraP2, band interpolation and Boltzmann transport, 4 runs (18 atoms, 24 bands): from 4 s (65 irreducible k-points) to 13 s (1,264 irreducible k-points) on 4 vCPUs (AMD EPYC), summing to 26 s.", "Together these used 11 vCPU-hours."]}}